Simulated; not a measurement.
{"formula": "ZrAl2Si", "space_group": "I4/mmm", "property": "orbital make-up of the electronic states", "method": {"name": "r²SCAN, with Löwdin's projections of the states", "program": "our DFT code", "known_error": "In our tests on 61 crystals, our DFT code and VASP agreed within 0.05 eV on a centre and 1 point on a share nine times in ten, but another choice of orbitals often changes a share by 10 to 60% of itself, and typically moves a centre by 0.1 eV, or by 0.3 for an early metal's d and 0.7 for a metal's p."}, "notes": ["Our DFT code projects the states on free atoms' orbitals, made orthogonal by Löwdin's method, and our own script averages over energy, so counts and shares are approximate.", "A shell's centre is the mean energy of the middle 80% of its filled states, over all its element's atoms, and its marks are the means around their 10% and 90% points. Its count includes its share of the bonds, so a formally empty shell has one too.", "Energies are from the Fermi level, and states are counted down to −17 eV. A shell may have gaps between its marks, so its centre is a mean and needn't be a level. Weight in a distant band can pull a mark far out, and the centre too.", "Densities of states are of both spins, and are converged to about 5%, except beside narrow peaks and in dips. Those at the Fermi level are averaged over about 0.1 eV, so beside a steep edge they take in its tail.", "The rest of the states lies in shells that aren't named, such as most elements' outer s, or in no orbital, as between the atoms. Most metals' empty p shells aren't projected on, so their neighbours' counts and shares take in part of that weight."], "values": {"filled_shells": {"Zr 4d": {"electrons_per_atom": 3.5, "centre_eV": -2.83, "lower_mark_eV": -6.7, "upper_mark_eV": -0.7}, "Al 3p": {"electrons_per_atom": 2.1, "centre_eV": -4.07, "lower_mark_eV": -9.1, "upper_mark_eV": -1.3}, "Si 3p": {"electrons_per_atom": 2.6, "centre_eV": -3.98, "lower_mark_eV": -7.2, "upper_mark_eV": -1.4}}, "states_at_the_fermi_level_per_eV_per_atom": 0.41, "mean_states_per_eV_per_atom_in_ranges_from_the_fermi_level": {"−1.5 to 0 eV": 0.28, "−0.3 to 0 eV": 0.33, "0 to 0.3 eV": 0.4, "0 to 1.5 eV": 0.42}, "shares_at_the_fermi_level_percent": {"Zr 4d": 46, "Si 3p": 27, "Al 3p": 14, "the rest": 13}, "states_at_the_fermi_level_per_eV_per_atom_of_its_element": {"Zr 4d": 0.75, "Al 3p": 0.11, "Si 3p": 0.45}}, "structure": {"cell": {"a": 3.84, "c": 9.042}, "sites": [["Zr", "2a", 0, 0, 0], ["Al", "4d", 0, 0.5, 0.25], ["Si", "2b", 0, 0, 0.5]], "relaxed_in": "r²SCAN", "starting_structure": "a calculated one from the Alexandria database"}, "ground_state": {"method": "r²SCAN", "program": "our DFT code", "energy_above_hull_meV_per_atom": 43, "magnetic_order": "none"}, "notes_on_the_results": {"notes": ["Within 1.5 eV of the Fermi level the density of states, per eV and atom and averaged over about 0.1 eV, is highest (0.69) at the upper end of that range. Within 1.5 eV of the Fermi level it is lowest (0.18) at −0.45 eV."]}, "run_times": {"this_property": ["Our DFT code, r²SCAN single point with density of states (4 atoms, 10×10×10 k-mesh, 19×19×19 k-mesh for the density of states): 17 s on 4 vCPUs (AMD EPYC)."]}}